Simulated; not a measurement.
{"formula": "Na4Mg(SCN)6", "space_group": "P-31c", "property": "spin–orbit splittings at the band edges", "method": {"name": "r²SCAN with spin–orbit coupling", "program": "dft", "known_error": "In our tests on 11 semiconductors with no atom heavier than tellurium, r²SCAN's split-off energies were typically 5% under the measured ones (in Carrier and Wei, arXiv:cond-mat/0403409), while its gaps are usually too narrow, and its spin splittings have had only one test against measurement (Sakano et al., arXiv:1205.3005)."}, "notes": ["The bands, and so the gap, were made self-consistent with spin–orbit coupling, with no atom moved.", "The crystal has an inversion, which with time reversal keeps every level twofold, so no band's spins are split.", "The remaining notes are on the crystal's structure and ground state.", "The gap in r²SCAN is typically 20 to 30% too narrow, by our tests."], "structure": {"cell": {"a": 8.609, "c": 13.839}, "sites": [["Na", "2b", 0, 0, 0], ["Na", "2c", "1/3", "2/3", 0.25], ["Na", "4f", "1/3", "2/3", 0.5252], ["Mg", "2d", "2/3", "1/3", 0.25], ["C", "12i", 0.0036, 0.3438, 0.1356], ["N", "12i", 0.1309, 0.4695, 0.6565], ["S", "12i", 0.1608, 0.3529, 0.3918]], "relaxed_in": "r²SCAN", "starting_structure": "a measured one from the Crystallography Open Database"}, "values": {"r²SCAN_gap_without_the_coupling_eV": 4.9, "r²SCAN_gap_with_the_coupling_eV": 4.89, "valence_top_at": "H", "conduction_bottom_at": "Γ", "valence_spin_splitting_meV": 0, "valence_spin_splitting_coefficient_α_eV_Å": 0, "conduction_spin_splitting_meV": 0, "conduction_spin_splitting_coefficient_α_eV_Å": 0}, "ground_state": {"method": "r²SCAN", "program": "dft", "energy_above_hull_meV_per_atom": 93, "magnetic_order": "none"}, "notes_on_the_results": {"notes": ["Without the coupling, neither edge is a threefold level that lies clear of the other bands, so no split-off energy is given."]}, "run_times": {"this_property": ["r²SCAN+SOC single point with band energies (46 atoms, 12 k-points, with a search for the band edges over many further k-points): 34 s on 16 vCPUs (AMD EPYC)."]}}